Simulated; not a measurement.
{"formula": "HgCd2S3", "space_group": "Cc", "property": "lattice thermal conductivity", "of": {"temperature_K": 600}, "method": {"name": "the phonons' Boltzmann equation with three-phonon, four-phonon and isotope scattering, and wave-like tunnelling between branches, on forces from r²SCAN+rVV10", "program": "The DFT code, phono3py 4.13 and FourPhonon 1.3, with our own scripts for the force constants", "known_error": "In our tests near 300 K, some in PBEsol, crystals that were too anharmonic for this method or had imaginary modes came out at 0.3 to 4 times the measured value."}, "notes": ["Hg and Cd are ordered here on sites with like surroundings, over which a real sample may mix them at random. The conductivity is the ordered model's. Scattering by disorder is left out, so the disordered alloy's may be several times lower, above all where it mixes unlike masses.", "Wavevectors q are in the reciprocal axes of the conventional cell. After ≡ comes the shortest equivalent one.", "The values leave out spin–orbit coupling.", "The remaining notes are on the crystal's structure and ground state.", "Without spin–orbit coupling, a narrow gap in r²SCAN+rVV10 of a compound of Sb, Te, Hg or Tl can be too wide as well as too narrow."], "caution": "Some of these results are doubtful; see the notes after them.", "values": {"conductivity_W_per_m_K": null}, "structure": {"cell": {"a": 7.182, "b": 12.436, "c": 7.188, "beta": 109.53}, "sites": [["Hg", "4a", 0, 0.0841, 0], ["Cd", "4a", 0.0001, 0.25, 0.5002], ["Cd", "4a", 0.4985, 0.0829, 0.5002], ["S", "4a", 0.3729, 0.4159, 0.123], ["S", "4a", 0.3739, 0.2483, 0.6266], ["S", "4a", 0.3774, 0.0837, 0.1266]], "relaxed_in": "r²SCAN+rVV10", "starting_structure": "a calculated one from the Alexandria database"}, "ground_state": {"method": "r²SCAN+rVV10", "program": "dft", "energy_above_hull_meV_per_atom": 18, "magnetic_order": "none"}, "notes_on_the_results": {"notes": ["The conductivity isn't settled, since in displacements as large as thermal motion's at 600 K the cubic forces are 35.1% of the harmonic ones, and we trust force constants of the lattice at rest only up to 30%. The fitted force constants give no imaginary phonon.", "Its phonons' widths are on average 10.0% of their frequencies, where we trust this perturbation theory only up to 8%. Without four-phonon scattering, whose calculated rates are unsure once they are so high, the mean width would be 4.4%. The solution itself came to 0.51 W/(m K), as a mean over directions. That and the figures below may be far off, and count as no values. In our tests, crystals that were too anharmonic mostly came out at 0.4 to 0.9 times their measured conductivities, but CuI at 4 times. The force constants were fitted to the forces in 142 randomly displaced supercells, with Born charges found by perturbation theory with r²SCAN.", "By direction, the solution came to 0.53 W/(m K) along a, 0.46 along b and 0.55 along c.", "The heat capacity is 1.61 MJ/(m³ K). In displacements as large as classical thermal motion's, the cubic forces are 35% of the harmonic ones. The strongest bonds set that figure, which says little of a loosely held atom. Over all the modes, most of which carry little heat, the phonons' widths are on average 10.0% of their frequencies, and would be 4.4% without four-phonon scattering. Four-phonon collisions make 41% of the scattering of those that carry the heat.", "Half of the heat is carried by phonons below 44 cm⁻¹, and nine tenths below 106, in a spectrum that reaches 299 and whose widest gap runs from 136 to 211. Half is carried by free paths of over 3.4 nm, in modes that hold 1.4% of the heat capacity. Half is carried by phonons that are faster than 1.4 km/s, and half by those that live longer than 1.9 ps. These medians follow whichever modes still carry the heat, so more scattering can raise them.", "By frequency, in steps of 20 cm⁻¹ from zero, the shares of the heat are 35, 13, 13, 13, 13, 6 and 3%, with 3% above 140. By branch, counted from the lowest at each wavevector, the first 6 carry 19, 21, 3, 1, 2 and 1%, and the other 30 together 52%.", "These are the 8 modes with the largest shares of the heat on this mesh of 810 wavevectors, each with its number of equivalent wavevectors, its frequency, speed and lifetime, and their joint share: branch 2 at q = (0, 1/5, 0), ×2, 12 cm⁻¹, 2.0 km/s, 34 ps, 3.0%; branch 2 at q = (1/9, 1/5, 0), ×4, 16 cm⁻¹, 2.2 km/s, 16 ps, 2.8%; branch 2 at q = (0, 1/5, 1/9), ×4, 15 cm⁻¹, 2.2 km/s, 15 ps, 2.6%; branch 2 at q = (1/9, 1/5, −1/9), ×4, 12 cm⁻¹, 1.8 km/s, 21 ps, 2.4%; branch 1 at q = (1/9, 1/5, −1/9), ×4, 11 cm⁻¹, 1.9 km/s, 17 ps, 2.2%; branch 1 at q = (0, 1/5, 1/9), ×4, 10 cm⁻¹, 1.5 km/s, 25 ps, 1.9%; branch 2 at q = (1/9, 0, −1/9), ×2, 11 cm⁻¹, 1.7 km/s, 25 ps, 1.4%; branch 1 at q = (1/9, 1/5, 0), ×4, 9 cm⁻¹, 1.4 km/s, 19 ps, 1.3%. The modes nearest Γ also stand for the longer waves that the mesh misses, so their shares, and those of the lowest frequencies, depend on the mesh. The four-phonon rates are sampled at random, so the lifetime and share of a mode that is scattered mostly that way can be far off.", "It would be 82% higher without four-phonon scattering, the same with one isotope of each element, and 1% lower by relaxation times, which treat every collision as resisting the flow. The rise without four-phonon scattering is more than those collisions' share suggests, partly since it rests on modes with little other scattering, which are sampled coarsely. Tunnelling between modes gives 40% of it, or 0.20 W/(m K), which is left out of the shares of the heat above. Our own correction for the longest sound waves, which phono3py's mesh samples poorly, gives 6% of the conductivity. In grains of 100 nm, whose walls scatter every phonon, it is 0.47 W/(m K), or 92% as much. Of the heat in those grains, tunnelling aside, half is carried below 49 cm⁻¹ and nine tenths below 110, and the lowest three branches carry 37%. With the bulk crystal's tunnelling, the conductivity within such a grain is 0.48 W/(m K) along a, 0.42 along b and 0.51 along c. Tunnelling isn't calculated again for the mean values without four-phonon scattering, with one isotope of each element and in grains, but is held at 0.20 W/(m K).", "By the fitted force constants, the lowest optical mode at Γ is 25 cm⁻¹, moving the atoms mostly along a, with 76% of its kinetic energy on Hg and 15% on Cd; and the lowest mode of the waves that double the cell, at the zone-boundary point q = (1, 0, 0) ≡ (0, 1, 0), is 22 cm⁻¹, with 82% of its kinetic energy on Hg. Under 40 cm⁻¹ the fit can be off by tens of cm⁻¹, and can hide a weak instability.", "At 600 K its phonons are strongly damped. Heat then also shifts their frequencies, which is left out, and can change the value by a third or more. This cell is nearly made up of copies of a smaller one, whose branches it folds together, so tunnelling's share isn't settled. In our test, on structures that a learned potential relaxed and with its forces, practically pure MgO, Si and AlN in cells of 16 to 64 atoms got 11 to 25% less conductivity than in their own cells, and up to 22% of it counted as tunnelling, against under 1%.", "A separate calculation of its harmonic spectrum, by frozen waves, found no imaginary mode at its own wavevectors."]}, "run_times": {"this_property": ["Drawing of randomly displaced supercells: 2 s on 4 vCPUs (AMD EPYC).", "r²SCAN+rVV10 single point, 15 runs: from 9 s (36 atoms, 9 k-points) to 41 s (60 atoms, 12 k-points) on 16 vCPUs, summing to 5.0 min.", "r²SCAN+rVV10 single point, 122 runs: from 14 s (36 atoms, 6 k-points) to 4.0 min (60 atoms, 6 k-points) on 4 vCPUs, summing to 88 min.", "r²SCAN+rVV10 single point, 9 runs: from 3 s (60 atoms, 2×2×2 k-mesh) to 3 s (60 atoms, 12 k-points) on one H100 GPU, summing to 29 s.", "r²SCAN DFPT permittivity and Born charges with their ground state (12 atoms, 84 k-points, 288-point k-mesh for the density and further k-points of its own for the field's response): 4.7 min on 16 vCPUs (AMD EPYC).", "phono3py and FourPhonon, phonon Boltzmann transport with three-phonon scattering and randomly sampled four-phonon processes, after a fit of force constants to given forces (12 atoms, 810 three-phonon q-points): 7.0 min on 16 vCPUs (Intel Xeon).", "Together these used 10 vCPU-hours and 29 s of an H100."]}}